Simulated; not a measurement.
{"formula": "Al2TeSe2", "space_group": "I4_1md", "property": "surface energy and band edges", "of": {"face": "(1 1 0)", "termination": "half a plane of Se, with Al at 0.15 Å beneath it as cut"}, "method": {"name": "r²SCAN+rVV10 on a slab, with HSE06 for the band edges that are marked so", "program": "dft", "known_error": "In our tests on ten faces, ionisation energies were on average 0.4 eV off in HSE06 and 0.8 in r²SCAN, and up to 1.1 and 1.7 too low (MgO), and seven faces' affinities 0.3 and 0.4 eV off on average, and up to 0.9 and 1.2; the surface energy is untested."}, "notes": ["The band edges are the crystal's own, and leave out the face's states in the gap.", "The cut leaves half of one plane on each side, and a face that ends in a whole plane can have very different values.", "The cut breaks 3.6 Al–Se (2.41 Å) and 3.6 Al–Te (2.57 Å) bonds per nm², for the two new faces together.", "The slab is bare and stoichiometric. A learned potential (PET-OMat) chose its cut and starting positions, from which r²SCAN+rVV10 relaxed it, with its middle held. A reconstruction may have been missed.", "The remaining notes are on the crystal's structure and ground state.", "The gap in r²SCAN+rVV10 is typically 20 to 30% too narrow, by our tests.", "With spin–orbit coupling a gap in r²SCAN+rVV10 is usually too narrow, so it needn't be nearer the real one than the gap without."], "caution": "Some of these results are doubtful; see the notes after them.", "structure": {"cell": {"a": 7.27, "c": 10.669}, "sites": [["Al", "8b", 0, 0.2213, 0], ["Te", "4a", 0, 0, 0.6017], ["Se", "8b", 0, 0.25, 0.2249]], "relaxed_in": "r²SCAN+rVV10", "starting_structure": "a calculated one, made by putting other elements into a structure from the Materials Project or the Crystallography Open Database and relaxing it with the learned potential PET-OMat", "slab": {"atoms": 40, "thickness_A": 20.6, "surface_cell": {"a": 7.41, "b": 7.41, "gamma": 92.1}}}, "values": {"surface_energy_J_per_m2": 0.55, "ionisation_energy_eV": 5.75, "electron_affinity_eV": 2.86, "ionisation_energy_hse06_eV": 6.01, "electron_affinity_hse06_eV": 2.72, "gap_at_face_eV": 2.71, "empty_surface_states_below_conduction_bottom_eV": 0.17, "tensile_surface_stress_averaged_over_directions_N_per_m": -0.1, "outer_atoms_move_out_from_slab_middle_A": {"Se": 0.06}}, "ground_state": {"method": "r²SCAN+rVV10", "program": "dft", "energy_above_hull_meV_per_atom": 0, "magnetic_order": "none"}, "notes_on_the_results": {"notes": ["Relaxing forms new Al–Te bonds of 2.50 Å in place of severed ones.", "It moves Al atoms by up to 2.4 Å, so the values are of a face that has rearranged, and may no longer end as it was cut.", "The values leave out spin–orbit coupling, which takes the crystal's gap from 2.89 to 2.77 eV, and can move both band edges."]}, "run_times": {"this_property": ["The learned potential PET-OMat, first guess at the structure, which DFT may not use (10 atoms): 13 s on 4 vCPUs (AMD EPYC).", "The learned potential PET-OMat, screening and relaxations of candidate slabs, 3 runs (at most 128 atoms): from 88 s (1 face) to 6.8 min (12 faces) on 16 vCPUs (AMD EPYC), summing to 11 min.", "r²SCAN+rVV10 relaxation in a fixed cell, 2 runs (9 k-points, cell with vacuum): 5 s (30 atoms, 7 steps) and 5 s (40 atoms, 6 steps) on one H100 GPU.", "r²SCAN+rVV10 relaxation in a fixed cell, 8 runs (cell with vacuum): from 20 s (30 atoms, 9 k-points, 8 steps) to 10 min (80 atoms, 15 k-points, 12 steps) on 16 vCPUs, summing to 19 min.", "r²SCAN+rVV10 single point, 6 runs: from 11 s (10 atoms, 36 k-points) to 53 s (30 atoms, 9 k-points, cell with vacuum) on 4 vCPUs (Intel Xeon), summing to 2.5 min.", "r²SCAN+rVV10 single point, 16 runs: from 9 s (30 atoms, 6 k-points, cell with vacuum) to 6.5 min (80 atoms, 40 k-points, cell with vacuum) on 16 vCPUs, summing to 26 min.", "r²SCAN+rVV10 single point (20 atoms, 440 k-points): 7 s on one H100 GPU.", "r²SCAN+rVV10 single point with band energies, 4 runs (cell with vacuum): from 29 s (40 atoms, 9 k-points, bands at 20 k-points) to 3.6 min (80 atoms, 40 k-points, bands at 17 k-points) on 16 vCPUs (AMD EPYC), summing to 5.7 min.", "r²SCAN+rVV10 single point with band energies, 2 runs (10 atoms, bands at 1 k-point): 5 s (75 k-points) and 5 s (3×3×3 k-mesh) on 4 vCPUs (AMD EPYC 9R45).", "HSE06 single point with band energies (10 atoms, 75 k-points, bands at 2 k-points): 18 s on 16 vCPUs (AMD EPYC).", "HSE06 single point, 3 runs (cell with vacuum): from 27 s (30 atoms, 4 k-points) to 9.1 min (60 atoms, 6 k-points) on 16 vCPUs, summing to 11 min.", "Together these used 19 vCPU-hours and 17 s of an H100.", "These runs were for 5 cuts of its faces together."]}}